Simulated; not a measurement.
{"material": "amorphous Hf₅₅Al₄₅ oxynitride with 50% N", "nominal_atomic_percent": {"Al": 18.6, "Hf": 22.73, "N": 29.34, "O": 29.34}, "how_its_cells_were_made": "The learned potential PET-MAD-S 1.6 cooled 6 melts of about 100 atoms (starting temperature 4200 to 4400 K) at 92 to 97 K/ps, with its pressure corrected to DFT's, to 45% of their starting temperature, and then to 300 K in a few ps. VASP, in r²SCAN+rVV10 without spin, then relaxed each glass's atoms and volume at 0 K. Springs kept the hot anions from pairing. So fast a quench leaves more disorder than a real glass has, and the composition may really crystallise or unmix.", "cell": "Number 2 of 6. One cell's values scatter about the glass's.", "atoms_in_the_cell": {"Al": 18, "Hf": 24, "N": 30, "O": 30}, "structure": {"method": "A learned potential's quench, last relaxed in r²SCAN+rVV10 by our DFT code.", "cubic_cell_side_angstrom": 10.751, "positions_angstrom": {"Al": [[1.99, 6.67, 6.91], [9.03, 2.44, 3.86], [7.5, 5.39, 7.59], [8.36, 0.39, 6.28], [7.37, 6.6, 1.74], [9.53, 2.59, 8.68], [10.02, 3.95, 6.11], [4.88, 0.93, 8.72], [6.21, 0.88, 4.77], [3.1, 9.81, 9.26], [3.83, 1.35, 0.8], [6.0, 9.64, 7.51], [1.36, 6.01, 2.09], [7.26, 2.6, 6.97], [3.77, 1.55, 3.79], [5.92, 6.25, 10.13], [7.94, 8.02, 8.69], [0.63, 4.03, 0.32]], "Hf": [[1.98, 3.73, 5.76], [0.89, 0.21, 0.2], [2.69, 6.81, 10.26], [3.08, 9.73, 5.96], [1.51, 1.9, 8.3], [10.37, 8.03, 0.11], [5.81, 9.43, 0.17], [0.53, 0.71, 5.5], [9.67, 5.71, 3.43], [10.45, 5.46, 8.39], [6.58, 3.96, 4.03], [10.47, 8.27, 5.18], [4.76, 4.2, 7.36], [5.09, 9.4, 3.14], [8.31, 0.29, 9.75], [6.56, 1.53, 1.95], [3.94, 4.41, 1.57], [0.14, 9.71, 8.11], [8.33, 9.31, 2.24], [3.92, 6.51, 4.28], [7.38, 7.25, 5.05], [1.57, 9.0, 2.75], [1.19, 1.9, 2.69], [6.58, 3.5, 10.07]], "N": [[6.03, 5.13, 8.72], [2.23, 4.95, 0.56], [4.84, 10.73, 1.51], [8.67, 3.95, 7.44], [5.44, 2.22, 3.66], [5.24, 2.74, 0.63], [2.17, 2.06, 4.55], [9.23, 9.12, 9.34], [1.33, 9.68, 4.65], [4.21, 10.02, 7.71], [0.77, 5.22, 6.64], [10.1, 3.91, 4.32], [6.48, 8.31, 1.86], [0.48, 7.2, 3.53], [7.68, 10.74, 0.87], [5.75, 2.51, 8.34], [7.62, 5.91, 3.45], [6.38, 10.5, 9.16], [7.92, 1.9, 5.27], [10.56, 0.91, 9.22], [3.18, 0.94, 9.8], [1.98, 0.2, 1.97], [8.99, 7.43, 1.4], [1.73, 0.17, 7.17], [0.13, 3.74, 9.32], [0.34, 2.5, 6.69], [9.85, 10.15, 6.28], [1.39, 9.31, 9.77], [7.8, 2.98, 2.63], [4.34, 10.71, 4.65]], "O": [[3.4, 8.18, 3.05], [4.46, 6.07, 0.31], [0.69, 7.95, 7.07], [5.5, 7.82, 4.52], [10.45, 9.71, 1.37], [8.36, 1.33, 7.81], [5.08, 5.1, 3.2], [8.66, 8.73, 4.2], [3.17, 2.51, 2.11], [6.62, 7.79, 9.83], [2.94, 6.34, 8.36], [9.31, 6.58, 5.49], [3.03, 7.63, 5.82], [6.66, 5.72, 6.09], [6.64, 10.68, 6.25], [10.27, 1.17, 3.63], [8.27, 2.46, 10.05], [8.63, 6.44, 8.46], [0.62, 2.31, 0.83], [2.62, 5.35, 3.14], [6.88, 10.61, 3.43], [7.1, 8.29, 7.16], [6.96, 5.35, 0.5], [10.66, 4.98, 1.72], [5.93, 3.39, 5.99], [3.99, 8.6, 10.26], [3.59, 5.06, 5.77], [2.99, 3.12, 7.44], [1.51, 7.55, 1.14], [0.52, 6.59, 9.74]]}}, "density": {"method": "The volume that VASP's r²SCAN+rVV10 gave after the learned potential's quench.", "known_error": "It was 4% from the measured density (root mean square) in 45 oxide glasses and dense films.", "g_per_cm3": 7.58}, "thermal_conductivity": {"method": "Calculated by the harmonic theory of Allen and Feldman, in r²SCAN+rVV10 without spin, by our plane-wave PAW DFT code. That relaxed the cell's atoms again at its volume, to 0.003 eV/Å, and found its force constants by perturbation theory, at 500 eV and Γ. They were interpolated to 4×4×4 wavevectors, with the long-ranged forces of the Born charges. A mode's diffusivity sums its couplings to the others by the heat flux, and we gave that sum's delta function a Gaussian's standard deviation of 1.3 meV, which is four spacings of the lower half of the modes. The modes have Bose–Einstein statistics, and the structure is frozen at every temperature. Anharmonicity, the long free paths of sound waves, any electrons' heat and a film's interfaces are left out.", "known_error": "It usually reads low, and it failed its check on films. For about 55 bulk oxide glasses at room temperature, it gave a median 0.8 of the measured value, and 0.65 to 1.1 for eight in ten. About a quarter of those were measured as diffusivities, which we multiplied by our own heat capacities. For 19 oxide and nitride films the median was 0.8 too, but that range was 0.5 to 1.6, and it predicted the changes between one laboratory's films no better than assuming none. In–Zn and In–Ga–Zn oxides read 0.45 to 0.75, and no oxide of Hf or Zr could be checked. Other temperatures are nearly unchecked, and the cold values can be much lower still, as Si₃N₄'s was at 100 K.", "at_300_k_w_per_m_k": 0.78, "along_x_y_and_z_at_300_k_w_per_m_k": [0.77, 0.755, 0.813], "by_temperature_w_per_m_k": {"100 K": 0.338, "150 K": 0.484, "200 K": 0.608, "250 K": 0.706, "300 K": 0.78, "400 K": 0.876, "500 K": 0.932, "600 K": 0.966}}, "dielectric_response": {"method": "Perturbation theory in r²SCAN+rVV10 by our DFT code, on a shifted 2×2×2 mesh, with the ions' part from the harmonic modes at Γ. One soft mode can dominate that part in a cell.", "known_error": "These weren't themselves checked against measurements. In 356 oxide cells both constants were a median 2% above those of a method in VASP, whose static constant erred by about 25% against measured oxides. That one was 1.6 to 1.8 times too high for five of nine films with much La or Zr, and only 0.4 to 0.6 of the four highest measured constants, those of Nb₂O₅, SrTa₂O₆, LaLuO₃ and a bismuth borate.", "electronic_dielectric_constant": 5.03, "static_dielectric_constant": 18.9, "mean_born_charges_e": {"Al": 2.85, "Hf": 4.73, "N": -2.99, "O": -2.51}}, "run_times": ["r²SCAN+rVV10 relaxation, perturbation theory with a field and Allen–Feldman sums in our DFT code (102 atoms): 704 s on 16 vCPUs (AMD EPYC)."]}